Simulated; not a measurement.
{"step": "Ru(PhEt)* → Ru(cyclo[C(CHCH3)CHCHCHCHCH])* + H*", "abbreviations": {"PhEt": "ethylbenzene, C8H10"}, "face": "Ru(0001)", "about": "Part of a network of reactions for the thermal atomic layer deposition of Ru on itself. The slab was cut from the crystal at rev-vdW-DF2's lattice (a = 2.711, c = 4.276 Å), and is 6.4 Å thick, with its lowest 50% of atoms held. In rev-vdW-DF2's tests of this slab with Cl, CO and an adatom, a finer k-mesh than the energies' moved an energy of adsorption by up to 0.01 eV (0.5%), a wider cell (where the site was the same) by 0.01 eV (0.6%), and more held layers by 0.07 eV (3.3%), where the percentages are of those energies' mean size.", "method": "Plane-wave PAW DFT in our DFT code. rev-vdW-DF2 made the structures and vibrations, from starts that learned potentials proposed, and r²SCAN+rVV10, optB88-vdW and RPBE are single points on those structures. optB88-vdW is close kin to rev-vdW-DF2, so their agreement shows little, and RPBE has no dispersion, so it binds large fragments too weakly. A star marks what is adsorbed. Each fragment is alone in its cell on a clean face, where a film that grows is crowded and rough. Energies are electronic, with no zero-point energy unless they say so. The slab is Ru64, with its lowest 32 atoms held, in a cell of 1.02 nm² by 25 Å, with a dipole correction. Its k-mesh is 2×2 shifted for structures and 3×3 shifted for energies, which are extrapolated from a Gaussian smearing of 0.2 eV. Each energy had a search for lower electronic states. rev-vdW-DF2's also tested for a magnet, and the other methods have spin only where it found one. Wavenumbers are with the slab held still, so by the reduced mass the stretch of a bond to one of its atoms is too low, by up to about half where that atom is much the lighter. Reactants and products are each at their lowest found, and apart, from runs that aren't among those timed here. Atoms count as bonded within 1.22 times the sum of their covalent radii plus 0.1 Å, and hollows of different stacking aren't told apart.", "search": "The learned potential PET-MAD began 18 scans and 40 guesses with the bonds half made, and refined the lowest, which it also tried at 24 other places. Another learned potential climbed from 32 copies of the lowest tops. DFT tried 2 of the lowest paths, and a lower one may exist. Moves between sites and conformers are taken to be faster than the step. One calculator jumped between all these structures, which is the likely cause of any warning on its trajectory's energy.", "known_errors": ["Against 15 barriers of small molecules on Ru, Rh, Ir and NiAl, derived from measurements (three are those of functionals that match molecular beams, one of them RPBE), the mean absolute error was 0.41 eV (46% of the mean size) in rev-vdW-DF2, 0.50 (55%) in r²SCAN+rVV10, 0.35 (39%) in optB88-vdW and 0.16 (18%) in RPBE. On average rev-vdW-DF2 put the 7 from the gas 0.56 eV (77%) too low, the 5 splittings on the surface 0.29 eV (31%) too low and the 3 recombinations 0.28 eV (22%) too high. In rev-vdW-DF2, 29 differences between them of over 0.2 eV (0.87 on average) were 58% off, and 86% had the right sign. So rev-vdW-DF2 missed our pass mark (0.2 eV and 25%, with differences under 50% off and 85% right in sign). RPBE met it. Trends between faces are barely tested. No measured case had a halogen, a precursor or a large ligand, or was on Mo or a silicide.", "In all 26 whole reactions that were checked against tabulated enthalpies (of metal halides, carbonyls and RuO₄), all four methods put the way from the gaseous precursor to the film too far uphill, by a mean 1.6 to 1.9 eV a molecule (47% to 57% of the mean size). Their spread doesn't show this error, and how it's shared among the steps is unknown.", "A random 162 steps were searched again on PET-MAD alone, about three times as hard and from another seed. In rev-vdW-DF2 its top was over 0.1 eV lower (about 14% of a typical barrier) in 24, and that much higher in 11. Only 10 of the lower ones were converged saddles that lead to the products, and those were at most 0.5 eV lower.", "As a test of the program alone, VASP made r²SCAN+rVV10 single points on the same structures for 1099 steps of smaller fragments without spin. Its barriers differed from our DFT code's by a mean 0.004 eV (0.6% of their mean size), and by at most 0.03."], "outcome": "The top is a saddle that was converged on DFT's forces, with a negative curvature along its mode. DFT relaxations from its two sides gave the structures before and after it. Those could stop at 0.05 eV/Å, so either may be a shelf and no true minimum.", "top_above_the_reactants_eV": {"rev-vdW-DF2": 0.78, "r²SCAN+rVV10": 0.77, "optB88-vdW": 0.9, "RPBE": 1.13, "range": "0.36 eV, 40% of their mean size (0.13 eV without RPBE)"}, "reaction_energy_eV": {"rev-vdW-DF2": -0.55, "r²SCAN+rVV10": -0.71, "optB88-vdW": -0.27, "RPBE": 0.45, "range": "1.16 eV, 234% of their mean size (0.44 eV without RPBE)", "signs": "differ, but only by RPBE's"}, "rates": {"about": "By transition-state theory, at kT/h over the highest in free energy of the top and the two sides, with no tunnelling, diffusion or count of equivalent paths. Where two fragments meet, a constant is per site, and is to be multiplied by both coverages. The adsorbate's atoms vibrate harmonically on a rigid slab, with imaginary modes and those under 50 cm⁻¹ raised to that, which understates the entropy of what is loosely bound.", "°C": [200, 300, 400], "forward": {"rev-vdW-DF2_zero_point_change_to_the_top_eV": -0.19, "rev-vdW-DF2_prefactor_over_the_top_at_300_°C_per_s": "2.1e+12", "log10_rate_constant_per_s": {"rev-vdW-DF2": [6.0, 7.2, 8.0], "r²SCAN+rVV10": [6.1, 7.2, 8.0], "optB88-vdW": [4.7, 6.1, 7.1], "RPBE": [2.2, 4.0, 5.3], "range": [3.9, 3.2, 2.7], "range_without_RPBE": [1.4, 1.1, 0.9]}}, "backward": {"rev-vdW-DF2_zero_point_change_to_the_top_eV": 0.05, "rev-vdW-DF2_prefactor_over_the_top_at_300_°C_per_s": "3.4e+13", "log10_rate_constant_per_s": {"rev-vdW-DF2": [-1.2, 1.4, 3.3], "r²SCAN+rVV10": [-2.8, 0.1, 2.1], "optB88-vdW": [0.5, 2.8, 4.4], "RPBE": [5.6, 7.1, 8.1], "range": [8.4, 7.0, 6.0], "range_without_RPBE": [3.3, 2.7, 2.3]}}}, "in_rev-vdW-DF2": {"apart": {"Ru(PhEt)*": "Ru to 3 Ru", "Ru(cyclo[C(CHCH3)CHCHCHCHCH])*": "Ru to 3 Ru; C to 1 Ru (×5)", "H*": "H to 3 Ru"}, "along_the_path": {"before": {"eV_against_the_top_on_the_structures_mesh": -0.78, "parting_C6–H8_Å": 1.1, "bonded": "Ru to 3 Ru"}, "top": {"eV_against_the_top_on_the_structures_mesh": 0.0, "parting_C6–H8_Å": 1.61, "bonded": "Ru to 3 Ru; C to 1 Ru; H to 1 Ru"}, "after": {"eV_against_the_top_on_the_structures_mesh": -0.39, "parting_C6–H8_Å": 2.41, "bonded": "Ru to 3 Ru; C to 1 Ru; H to 3 Ru"}}, "at_the_top": {"bonds_to_the_slab_Å": {"Ru1–Ru(s)": [2.42, 2.5, 2.62], "C6–Ru(s)": [2.42], "H8–Ru(s)": [1.71]}, "own_bonds_Å": {"C2–C6": 1.52, "Ru1–C9": 2.3, "C6–C9": 1.49, "Ru1–C10": 2.27, "C9–C10": 1.43, "Ru1–C12": 2.27, "C10–C12": 1.42, "Ru1–C14": 2.26, "C12–C14": 1.42, "Ru1–C16": 2.27, "C14–C16": 1.42, "Ru1–C18": 2.26, "C9–C18": 1.43, "C16–C18": 1.42}, "bader_charge_e": 0.0, "bader_charges_e": {"Ru1": 0.24, "C2": 0.03, "C6": -0.1, "C9": -0.04, "C10": -0.08, "C12": -0.08, "C14": -0.08, "C16": -0.07, "C18": -0.1}, "work_function_eV": {"clean": 5.3, "with_it": 3.96}, "d_band_centre_of_the_bonded_atoms_when_clean_eV": -1.46, "largest_move_of_a_slab_atom_Å": 0.15, "wavenumbers_cm-1": "875i 48 63 71 79 120 152 171 199 218 237 279 293 343 384 438 463 529 558 589 637 740 777 833 866 872 898 919 957 978 991 1008 1029 1078 1129 1137 1175 1257 1311 1353 1358 1390 1417 1424 1434 1464 1483 1648 2893 2948 2953 2984 3082 3084 3100 3105 3116", "structure_Å": "Ru1 0.00 0.00 1.88; C2 -4.28 1.19 3.25; H3 -4.52 0.11 3.27; H4 -5.12 1.70 2.75; H5 -4.23 1.56 4.29; C6 -2.98 1.49 2.52; H7 -2.84 2.58 2.44; H8 -3.35 0.45 1.34; C9 -1.76 0.86 3.08; C10 -0.59 1.64 3.34; H11 -0.61 2.71 3.14; C12 0.61 1.03 3.81; H13 1.50 1.65 3.94; C14 0.67 -0.37 4.01; H15 1.61 -0.84 4.31; C16 -0.48 -1.16 3.78; H17 -0.44 -2.25 3.88; C18 -1.67 -0.55 3.30; H19 -2.54 -1.18 3.06; Ru(s) -0.19 1.66 0.02; Ru(s) 1.28 -0.91 0.05; Ru(s) -1.61 -0.90 0.03; Ru(s) -2.93 1.54 0.09"}}, "doubts": ["Some of these results are doubtful; see the notes after them."], "notes_on_the_results": {"doubts": ["Ru(cyclo[C(CHCH3)CHCHCHCHCH])* has a ring that lies on the slab, and holds its Ru by only one carbon, so it's well on the way to splitting."]}, "run_times": ["a search for a fragment's poses with the learned potential PET-MAD (83 atoms): 240 s on 16 vCPUs (AMD EPYC).", "a search for a step's saddles with the learned potential PET-MAD (83 atoms): 690 s on 16 vCPUs (AMD EPYC).", "rev-vdW-DF2 search for a saddle and its ends in our DFT code, with the learned potential PET-MAD choosing the steps (83 atoms): 637 s on 16 vCPUs (AMD EPYC).", "rev-vdW-DF2 relaxation of a slab in our DFT code (64 atoms): 29 s on 16 vCPUs (AMD EPYC).", "rev-vdW-DF2 single point on a slab in our DFT code, with a search for lower electronic states, 3 runs (64 to 83 atoms): 18 to 319 s each on 16 vCPUs (AMD EPYC).", "r²SCAN+rVV10 single point on a slab in our DFT code, with a search for lower electronic states, 2 runs (64 to 83 atoms): 115 to 182 s each on 16 vCPUs (AMD EPYC).", "optB88-vdW single point on a slab in our DFT code, with a search for lower electronic states, 2 runs (64 to 83 atoms): 35 to 44 s each on 16 vCPUs (AMD EPYC).", "RPBE single point on a slab in our DFT code, with a search for lower electronic states, 2 runs (64 to 83 atoms): 31 to 41 s each on 16 vCPUs (AMD EPYC).", "searches for saddles and their ends with a learned potential, and not DFT (83 atoms): 17 s on one shared H100.", "rev-vdW-DF2 force constants of an adsorbate by finite differences in our DFT code, 4 runs (83 atoms): 318 to 614 s each on 16 vCPUs (AMD EPYC, Intel Xeon)."]}